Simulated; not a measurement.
{"formula": "Sr8ON4", "space_group": "F-43m", "property": "spin–orbit splittings at the band edges", "method": {"name": "r²SCAN with spin–orbit coupling", "program": "dft", "known_error": "In our tests on 11 semiconductors with no atom heavier than tellurium, r²SCAN's split-off energies were typically 5% under the measured ones (in Carrier and Wei, arXiv:cond-mat/0403409), while its gaps are usually too narrow, and its spin splittings have had only one test against measurement (Sakano et al., arXiv:1205.3005)."}, "notes": ["The bands, and so the gap, were made self-consistent with spin–orbit coupling, with no atom moved."], "caution": "The crystal's structure or ground state is in some doubt; see the notes after the results.", "structure": {"cell": {"a": 10.899}, "sites": [["Sr", "16e", 0.1337, 0.1337, 0.1337], ["Sr", "16e", 0.6107, 0.6107, 0.6107], ["O", "4a", 0, 0, 0], ["N", "16e", 0.377, 0.377, 0.377]], "relaxed_in": "r²SCAN+rVV10", "starting_structure": "a calculated one from the Alexandria database"}, "values": {"r²SCAN_gap_without_the_coupling_eV": 0.56, "r²SCAN_gap_with_the_coupling_eV": 0.56, "valence_top_at": "L", "conduction_bottom_at": "X", "valence_spin_splitting_meV": 0, "valence_spin_splitting_coefficient_α_eV_Å": "under 0.05", "conduction_spin_splitting_meV": 0, "conduction_spin_splitting_coefficient_α_eV_Å": "under 0.05"}, "ground_state": {"method": "r²SCAN+rVV10", "program": "dft", "energy_above_hull_meV_per_atom": 62, "magnetic_order": "none"}, "notes_on_the_results": {"notes": ["Without the coupling, neither edge is a threefold level that lies clear of the other bands, so no split-off energy is given.", "Spins at the valence edge: the band's two branches lie within 1 meV of each other. Near L they have no splitting that is linear in k, or one with a coefficient under 0.05 eV Å. The fit gives about 0.022, which is too small to be resolved here.", "Spins at the conduction edge: the band's two branches lie within 1 meV of each other. Near X they have no splitting that is linear in k, or one with a coefficient under 0.05 eV Å. The fit gives about 0.008, which is too small to be resolved here.", "The remaining notes are on the crystal's structure and ground state.", "At its size, the gap in r²SCAN+rVV10 is typically 20 to 40% too narrow, by our tests, and can be under half the real one."]}, "run_times": {"this_property": ["r²SCAN single point, 2 runs (13 atoms): 8 s (3×3×3 k-mesh) and 11 s (5×5×5 k-mesh) on 4 vCPUs (AMD EPYC).", "r²SCAN single point with band energies, 2 runs (13 atoms, 4×4×4 k-mesh): 25 s (bands at 34 k-points) and 25 s (bands at 25 k-points) on 4 vCPUs (AMD EPYC).", "r²SCAN+SOC single point with band energies (13 atoms, 4×4×4 k-mesh, with a search for the band edges over many further k-points): 26 s on 16 vCPUs (AMD EPYC).", "Together these used 12 vCPU-minutes."]}}